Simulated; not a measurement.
{"formula": "Zr2Pd9In", "space_group": "P4/mmm", "property": "optical response and colour of a metal", "method": {"name": "r²SCAN", "program": "dft", "known_error": "In our tests on 21 metals, its reflectance near 633 nm missed the measured one by 4 percentage points in the median, but by 19 to 28 in copper, TiN and AuAl₂, and in an earlier test by 38 in VN."}, "notes": ["The spectrum is that of independent particles, without local fields or spin–orbit coupling. The free electrons' damping isn't calculated, but taken as 0.1 eV. The transitions between bands are smeared by 0.1 eV, and their lifetimes, which would smooth peaks and dips, are left out.", "A reflectance is a flat surface's at normal incidence, and the colour is that of its mirror reflection in daylight. They and ε are means over polarisations. The film is free-standing and has that mean ε, and the sunlight is AM1.5G. The sphere is far smaller than the wavelength, and a value for a range is a mean over photon energy.", "The lowest plasmon is taken as the first energy at which ε₁ rises through zero with an ε₂ under 2, or under 5 if that zero is sharp. The strongest peak of energy loss can lie far higher. Over 8 eV ε₁ often grazes zero, so the plasmon can be many eV wide, and another zero could have counted. Its energy hasn't been tested against measurement."], "values": {"unscreened_plasma_energy_of_free_electrons_eV": 3.06, "least_unscreened_plasma_energy_over_polarisations_eV": 2.79, "polarisation_of_plasmon_and_onset": "across c", "lowest_plasmon_eV": 9.24, "interband_onset_eV": null, "reflectance_percent": {"450 nm": 65, "550 nm": 63, "633 nm": 60, "650 nm": 60}, "permittivity_at_633_nm": {"ε1": 13, "ε2": 39}, "interband_ε2": {"0.5 eV": 23, "0.75 eV": 18, "1 eV": 17, "1.25 eV": 19, "1.5 eV": 29, "2 eV": 39, "3 eV": 15, "5 eV": 7.8}, "colour_CIELAB": {"L*": 83, "a*": -1, "b*": -2, "C*": 2}, "sunlight_absorbed_by_an_opaque_piece_percent": 43, "daylight_through_a_10_nm_film_percent": 10, "width_of_hyperbolic_range_eV": 0.0, "absorption_of_a_small_sphere_in_water_um2_per_um3": {"400 to 700 nm": 9.5, "700 to 1350 nm": 2.3}, "mean_interband_ε2_from_800_to_2500_nm": 20}, "structure": {"cell": {"a": 3.999, "c": 11.997}, "sites": [["Zr", "2g", 0, 0, 0.3301], ["Pd", "1c", 0.5, 0.5, 0], ["Pd", "2e", 0, 0.5, 0.5], ["Pd", "2h", 0.5, 0.5, 0.3343], ["Pd", "4i", 0, 0.5, 0.1697], ["In", "1a", 0, 0, 0]], "relaxed_in": "r²SCAN", "starting_structure": "a calculated one from the Alexandria database"}, "ground_state": {"method": "r²SCAN", "program": "dft", "energy_above_hull_meV_per_atom": 0, "magnetic_order": "none"}, "notes_on_the_results": {"notes": ["The free electrons' plasma energy is 3.06 eV (3.2 across c and 2.8 along c). The plasmon is given for light polarised across c, where the crystal conducts best. That polarisation's ε₁ first rises through zero at 0.59 eV, but with an ε₂ of 25 that is too damped to count as a plasmon. The lowest zero that is sharp, or has little loss, is the plasmon at 9.24 eV.", "Up to 8 eV, the mean ε₂ of the transitions between bands has a local peak of 39 at 1.8 eV. For light polarised across c, the ε₂ of the transitions between bands is already over 1 at 0.3 eV, the lowest energy that is looked at, so no onset is given. A clear window, in which it stays under 1 just above the plasmon, is looked for only where the plasmon lies under 5 eV.", "The absorption of a small sphere of it in water has no strong, clear peak between 0.5 and 5 eV, but rises to 69 μm² per μm³ by 5 eV. The sphere's plasmon needs ε₁ near −3.5 and a small ε₂.", "From 0.49 eV to 0.58 eV, ε₁ is negative for one polarisation and positive for another. But to count as hyperbolic it has to be larger in size than ε₂ in both, and no such range is 0.05 eV wide. Within that stretch it comes nearest at 0.54 eV, where ε is −4.7 + 27i across c and 5.6 + 27i along c."]}, "run_times": {"this_property": ["r²SCAN single point with independent-particle optics (12 atoms, 324 k-points, 162-point k-mesh for the optics, 213 bands, k·p interpolation between the k-points): 94 s on 4 vCPUs (AMD EPYC)."]}}